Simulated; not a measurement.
{"formula": "AgIn3Se5", "space_group": "P1", "property": "dielectric response", "method": {"name": "r²SCAN perturbation theory for the field, and r²SCAN+rVV10 finite displacements for the vibrations, at 0 K", "program": "dft", "known_error": "In our tests against measurements, in r²SCAN, electronic permittivities over 5, in transition metals' compounds, were typically 16% too high (12 crystals), and static ones under 20 in those compounds were 13% off (10, mostly measured at room temperature)."}, "notes": ["In our tests on crystals that have gaps under 1.5 eV and no Pb or Bi, the electronic permittivity was up to 40% off.", "The indices and the reflectance, at normal incidence, hold well below the gap and above the vibrations, and the polarisability is by Clausius and Mossotti's relation. A single permittivity is a mean over directions, and the single index and the reflectance follow from the mean electronic permittivity. The principal indices are listed lowest first, and the birefringence is their spread.", "Tensors have x along a and y in the plane of a and b, and a Born tensor is that of the atom at its site's listed position, with a row for each direction of the field. An element's sites are numbered in the structure's order.", "The listed frequencies are harmonic, at Γ and transverse, with each degenerate set given once. Stability away from Γ wasn't calculated.", "The static permittivity is for a cell that keeps its shape, so it leaves out any part from a piezoelectric strain.", "The remaining notes are on the crystal's structure and ground state.", "r²SCAN+rVV10 puts Cu's and Ag's filled d levels too high, so such a compound's gap is typically 0.6 to 1.1 eV too narrow, and can close."], "caution": "Some of these results are doubtful; see the notes after them.", "values": {"static_permittivity": 10.9, "electronic_permittivity": 7.53, "ionic_permittivity": 3.38, "refractive_index": 2.74, "principal_refractive_indices": [2.706, 2.748, 2.776], "birefringence": 0.07, "reflectance_below_the_gap": 0.217, "electronic_polarisability_Å3_per_formula_unit": 41.1, "static_permittivity_tensor": [[10.8, 0, 0], [0, 11.6, 0], [0, 0, 10.3]], "electronic_permittivity_tensor": [[7.55, 0, 0.04], [0, 7.69, -0.06], [0.04, -0.06, 7.34]], "born_charges_e": [{"site": "Ag", "mean": 1.1, "tensor": [[1.13, -0.05, -0.04], [0, 1.11, -0.02], [-0.09, -0.08, 1.06]]}, {"site": "In1", "mean": 2.81, "tensor": [[2.76, 0.2, -0.58], [-0.2, 2.77, -0.06], [0.48, 0.03, 2.9]]}, {"site": "In2", "mean": 2.85, "tensor": [[2.86, -0.26, -0.21], [0.2, 3.09, 0.32], [0.21, 0.16, 2.58]]}, {"site": "In3", "mean": 2.83, "tensor": [[2.81, 0.25, 0.6], [-0.26, 2.84, 0.01], [-0.55, -0.01, 2.85]]}, {"site": "Se1", "mean": -1.84, "tensor": [[-1.91, 0.48, 0.47], [0.58, -2.01, -0.08], [0.38, -0.22, -1.59]]}, {"site": "Se2", "mean": -1.75, "tensor": [[-1.43, 0.23, 0.02], [0.42, -1.41, -0.25], [-0.06, -0.23, -2.41]]}, {"site": "Se3", "mean": -1.77, "tensor": [[-1.94, -0.63, -0.05], [-0.53, -1.57, -0.43], [-0.22, -0.31, -1.8]]}, {"site": "Se4", "mean": -2.04, "tensor": [[-2.05, -0.46, -0.74], [-0.36, -2.33, 0.3], [-0.69, 0.43, -1.73]]}, {"site": "Se5", "mean": -2.19, "tensor": [[-2.23, 0.24, 0.53], [0.15, -2.49, 0.22], [0.55, 0.24, -1.85]]}], "infrared_active_frequencies_cm-1": [45, 47, 50, 59, 67, 75, 78, 83, 101, 129, 143, 147, 151, 174, 175, 178, 184, 192, 202, 205, 211, 218, 226, 230], "permittivity_that_each_adds": [0.03, 0.12, 0.11, 0.13, 0.04, 0.05, 0.08, 0.1, 0.02, 0.16, 0.27, 0.01, 0.3, 0.15, 0.13, 0.1, 0.44, 0.19, 0.22, 0.19, 0.23, 0.13, 0.09, 0.1], "other_optical_frequencies_cm-1": [], "highest_polar_longitudinal_frequency_cm-1": 243}, "structure": {"cell": {"a": 5.833, "b": 7.163, "c": 7.208, "alpha": 80.8, "beta": 66.04, "gamma": 66.03}, "sites": [["Ag", "1a", 0, 0, 0], ["In", "1a", 0.3984, 0.7922, 0.3633], ["In", "1a", 0.5587, 0.1981, 0.5701], ["In", "1a", 0.7773, 0.5779, 0.789], ["Se", "1a", 0.1489, 0.3124, 0.9047], ["Se", "1a", 0.324, 0.6545, 0.0926], ["Se", "1a", 0.4916, 0.1216, 0.2652], ["Se", "1a", 0.7741, 0.4806, 0.4541], ["Se", "1a", 0.9285, 0.8963, 0.6819]], "relaxed_in": "r²SCAN+rVV10", "starting_structure": "a guess, made by putting other elements into another crystal's structure, and relaxing or resizing it with learned potentials"}, "ground_state": {"method": "r²SCAN+rVV10", "program": "dft", "energy_above_hull_meV_per_atom": 1, "magnetic_order": "none"}, "notes_on_the_results": {"notes": ["The least direct gap is only 0.88 eV in r²SCAN+rVV10, whose gaps are usually too narrow, so the electronic permittivity and the figures that grow with it may be too large. In our tests r²SCAN's ε∞ was 7% above measurement in GaAs, but 29% in Cu₂O, whose band edge has d states.", "Of the 3.38 that the ions add to the mean permittivity, 0.44 comes from the vibration at 184 cm⁻¹ (kinetic energy 71% Se and 28% In) and 0.30 from that at 151 cm⁻¹ (56% Se and 35% Ag). The lowest vibration that adds 0.1 or more is at 47 cm⁻¹ (46% Ag, 29% Se and 25% In), and adds 0.12. The polar vibrations' mean frequency, weighted by what each adds and taken over inverse squares, is 112 cm⁻¹. That leaves out those under 47 cm⁻¹, which together add only 0.03.", "The lowest optical vibration's kinetic energy is 58% Ag, 23% Se and 18% In, and the highest one's 58% Se and 42% In."]}, "run_times": {"this_property": ["r²SCAN+rVV10 finite-difference Γ-point phonons with their ground state (9 atoms, 120 k-points): 4.9 min on 16 vCPUs (AMD EPYC).", "r²SCAN DFPT permittivity and Born charges with their ground state (9 atoms, 120 k-points, further k-points of its own for the field's response): 1.9 min on 16 vCPUs (AMD EPYC).", "Together these used 1.8 vCPU-hours."]}}